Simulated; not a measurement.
{"material": "V₃Pt on Ge(110)", "family": "metallic compounds on silicon and germanium", "design": {"semiconductor": "Ge", "face": "(110)", "contact": "V3Pt"}, "name": "V₃Pt on Ge(110)", "semiconductor": "Ge", "semiconductor_face": "(110)", "contact": "V3Pt", "contact_structure": "relaxed from COD 1538794", "contact_space_group": "Pm-3n", "spin": "none, so any magnetic order is left out", "terminating_element": null, "segregated_element": null, "method": "Periodic cells of alternating semiconductor and contact, each with two interfaces and its own orientation of the contact, which takes the strain. The learned potential PET-MAD chose each cell's endings and arrangement. Our DFT code then relaxed all but the semiconductor's middle in r²SCAN (PAW, 480 eV). A barrier joins r²SCAN's Fermi level to the bulk's HSE06 band edges through the electrostatic potential in that middle, with spin–orbit coupling in the valence edge. It and the interface energy are means of the cell's two interfaces. The interface energy is against the bulk semiconductor and the strained contact, whose strain energy is the learned potential's, at the chemical potentials given, and against the pure element for any added atoms. A relaxation has settled once its forces are under 0.12 eV/Å and the next step promises under 0.03 eV, or once they are under 0.35 eV/Å and two steps have gained under 0.03 eV.", "check_against_measurements": {"summary": "This method failed its comparison with measurements on such contacts. Against published barriers of 12 compound contacts on Si and Ge, half of them sputtered nitrides and most with one reading, it was 0.30 eV off (root mean square). The difference between two contacts was 0.36 eV off, which is worse than the 0.26 eV of predicting none, and had the right sign in only 7 of 18 pairs that differ by 0.2 eV or more. Three of the nitrides, including the worst miss, had an amorphous layer at the interface, which the calculation lacks, but it fails without them too. SiGe and interface energies are unchecked. So these values are this method's, and aren't known to be a real contact's.", "properties": {}}, "known_limit": "In the comparison with measurements, six of the seven contacts on Ge whose electron barriers were calculated under 0.35 eV measure 0.49 to 0.60 eV. So a low calculated electron barrier on Ge, or a high one for holes, is probably not a real contact's.", "notes": ["every interface is clean and at 0 K; the search lets the outer 3 to 4 Å of each crystal mix, which for a reactive metal can take up most or all of the contact, as that may be only 11 Å thick", "the search is short and can miss the lowest arrangement, and the barriers have no image lowering or band bending", "the k-mesh is shifted to leave out the zone's centre, so states at a band's very edge aren't sampled; a negative barrier means that the Fermi level lies in the band, and its size is rough", "VASP supplied the band edges' small steps from the k-mesh to the true extrema, and the spin–orbit shift"], "electron_barrier_eV": 0.51, "hole_barrier_eV": 0.14, "hse06_band_gap_eV": 0.65, "interface_energy_J_per_m2": 0.86, "values_are": "means over the cells", "cells_without_a_result": 0, "barrier_standard_error_eV": 0.1, "barrier_standard_error_is": "from the 0.14 eV by which such a contact's cells usually scatter", "chemical_potentials_against_the_elements_eV": {"Ge": 0.0, "V": -0.32, "Pt": -0.97}, "cells": [{"contact_face": "(110)", "contact_strains_percent": [2.8, 2.8], "area_angstrom2": 68.3, "formula": "Ge76Pt20V50", "electron_barrier_eV": 0.54, "hole_barrier_eV": 0.11, "interface_energy_J_per_m2": 0.81, "k_mesh": [4, 4, 1], "largest_force_eV_per_angstrom": 0.056, "relaxation_settled": true, "thickest_mixed_layer_angstrom": 0.2, "contact_atoms": 70, "contact_atoms_over_3.6_angstrom_from_the_semiconductors": 44, "structure_from_the_learned_potential": {"lattice_angstrom": [[4.013, 5.676, 0.0], [-8.027, 5.676, 0.0], [-0.031, 4.248, 39.443]], "species": ["V", "V", "V", "V", "V", "V", "V", "V", "V", "V", "V", "V", "Pt", "Pt", "Pt", "Pt", "Ge", "Ge", "Ge", "V", "Ge", "Ge", "Ge", "Ge", "Ge", "Ge", "Ge", "Ge", "Ge", "Ge", "Ge", "Ge", "Ge", "Ge", "Ge", "Ge", "Ge", "Ge", "Ge", "Ge", "Ge", "Ge", "Ge", "Ge", "Ge", "Ge", "Ge", "Ge", "Ge", "Ge", "Ge", "Ge", "Ge", "Ge", "Ge", "Ge", "Ge", "Ge", "Ge", "Ge", "Ge", "Ge", "Ge", "Ge", "Ge", "Ge", "Ge", "Ge", "Ge", "Ge", "Ge", "Ge", "Ge", "Ge", "Ge", "Ge", "Ge", "Ge", "Ge", "Ge", "Ge", "Ge", "Ge", "Ge", "Ge", "Ge", "Ge", "Ge", "Ge", "Ge", "V", "Ge", "Ge", "Ge", "Pt", "Pt", "Pt", "Pt", "V", "V", "V", "V", "V", "V", "V", "V", "V", "V", "V", "V", "Pt", "Pt", "Pt", "Pt", "V", "V", "V", "V", "V", "V", "V", "V", "V", "V", "V", "V", "Pt", "Pt", "Pt", "Pt", "V", "V", "V", "V", "V", "V", "V", "V", "V", "V", "V", "V", "Pt", "Pt", "Pt", "Pt"], "cartesian_positions_angstrom": [[-1.249, 4.568, -15.62], [-5.264, 7.384, -15.616], [1.735, 4.5, -15.612], [-2.266, 7.384, -15.502], [-5.793, 4.46, -14.733], [-1.748, 1.663, -14.765], [-3.814, 3.105, -14.773], [-7.839, 5.906, -14.716], [-4.287, 8.723, -13.921], [0.673, 3.029, -13.946], [-3.196, 6.096, -13.902], [-0.312, 5.924, -13.929], [-5.787, 6.576, -13.215], [-1.865, 3.876, -13.199], [2.171, 5.232, -13.124], [-1.695, 8.097, -12.802], [-3.251, 10.328, -12.326], [0.938, 7.502, -12.447], [-4.311, 4.502, -12.296], [-0.296, 1.666, -12.302], [-5.75, 8.62, -11.772], [0.075, 4.283, -11.748], [-1.996, 7.144, -10.427], [-3.909, 11.304, -10.099], [-3.961, 5.644, -10.087], [2.013, 7.091, -10.121], [-5.949, 7.104, -9.856], [-0.034, 5.726, -9.828], [-1.998, 8.421, -8.184], [-4.034, 4.237, -8.058], [-2.023, 2.82, -8.056], [-3.96, 9.916, -8.038], [-6.007, 8.573, -7.935], [-0.027, 4.225, -7.946], [-2.007, 7.095, -6.02], [-6.02, 7.095, -6.02], [2.007, 7.095, -6.02], [-4.013, 5.676, -6.02], [-8.027, 5.676, -6.02], [0.0, 5.676, -6.02], [-4.013, 4.257, -4.013], [-4.013, 9.932, -4.013], [0.0, 4.257, -4.013], [-2.007, 8.514, -4.013], [-6.02, 8.514, -4.013], [-2.007, 2.838, -4.013], [-2.007, 7.095, -2.007], [-6.02, 7.095, -2.007], [2.007, 7.095, -2.007], [-4.013, 5.676, -2.007], [-8.027, 5.676, -2.007], [0.0, 5.676, -2.007], [-4.013, 4.257, 0.0], [-4.013, 9.932, 0.0], [0.0, 4.257, 0.0], [-2.007, 8.514, 0.0], [-6.02, 8.514, 0.0], [-2.007, 2.838, 0.0], [-2.007, 7.095, 2.007], [-6.02, 7.095, 2.007], [2.007, 7.095, 2.007], [-4.013, 5.676, 2.007], [-8.027, 5.676, 2.007], [0.0, 5.676, 2.007], [-4.013, 4.257, 4.013], [-4.013, 9.932, 4.013], [0.0, 4.257, 4.013], [-2.007, 8.514, 4.013], [-6.02, 8.514, 4.013], [-2.007, 2.838, 4.013], [-2.007, 7.095, 6.02], [-6.02, 7.095, 6.02], [2.007, 7.095, 6.02], [-4.013, 5.676, 6.02], [-8.027, 5.676, 6.02], [0.0, 5.676, 6.02], [-0.033, 4.224, 7.947], [2.016, 2.898, 7.936], [-3.967, 9.916, 8.037], [-4.033, 4.234, 8.058], [-2.026, 2.817, 8.059], [-2.004, 8.423, 8.184], [-0.041, 5.722, 9.83], [-5.945, 7.1, 9.851], [-3.963, 5.64, 10.089], [-3.908, 11.309, 10.093], [2.006, 7.085, 10.124], [-2.0, 7.142, 10.424], [0.048, 4.272, 11.749], [-5.784, 8.603, 11.772], [-0.335, 1.652, 12.32], [-4.336, 4.497, 12.297], [-3.28, 10.318, 12.321], [0.908, 7.49, 12.449], [-1.724, 8.094, 12.799], [2.149, 5.214, 13.12], [-1.894, 3.868, 13.204], [-5.818, 6.566, 13.223], [-0.34, 5.911, 13.927], [-3.226, 6.091, 13.91], [-4.315, 8.71, 13.926], [0.644, 3.019, 13.953], [-7.866, 5.892, 14.724], [-5.823, 4.451, 14.736], [-1.776, 1.65, 14.765], [-3.843, 3.096, 14.774], [-2.291, 7.378, 15.504], [1.706, 4.493, 15.611], [-5.29, 7.376, 15.624], [-1.278, 4.559, 15.623], [-3.803, 5.246, 16.375], [0.204, 2.364, 16.435], [-3.804, 9.486, 16.424], [0.216, 6.643, 16.412], [-6.307, 5.93, 17.213], [-2.308, 3.107, 17.215], [-1.29, 8.779, 17.203], [2.713, 5.933, 17.226], [-3.8, 7.358, 18.061], [0.209, 4.504, 18.064], [-1.802, 5.942, 18.056], [-5.812, 8.767, 18.071], [-3.301, 10.187, 18.924], [0.703, 7.355, 18.907], [-4.296, 4.53, 18.917], [-0.299, 1.673, 18.923], [-1.796, 8.067, 19.719], [2.213, 5.224, 19.727], [-5.81, 6.646, 19.726], [-1.8, 3.804, 19.722], [-4.298, 8.783, 20.534], [-0.301, 5.926, 20.52], [-3.311, 5.935, 20.526], [0.716, 3.095, 20.54], [-5.815, 4.521, 21.39], [-1.801, 1.676, 21.377], [-3.807, 3.086, 21.383], [-7.813, 5.94, 21.387], [-5.304, 7.357, 22.244], [-1.304, 4.515, 22.224], [-2.307, 7.37, 22.23], [1.718, 4.511, 22.238], [-3.799, 5.226, 23.031], [0.206, 2.393, 23.027], [-3.804, 9.503, 23.073], [0.202, 6.62, 23.012]]}, "structure_relaxed_in_r2scan": {"lattice_angstrom": [[4.013, 5.676, 0.0], [-8.027, 5.676, 0.0], [-0.036, 4.27, 39.439]], "species": ["V", "V", "V", "V", "V", "V", "V", "V", "V", "V", "V", "V", "Pt", "Pt", "Pt", "Pt", "Ge", "Ge", "Ge", "V", "Ge", "Ge", "Ge", "Ge", "Ge", "Ge", "Ge", "Ge", "Ge", "Ge", "Ge", "Ge", "Ge", "Ge", "Ge", "Ge", "Ge", "Ge", "Ge", "Ge", "Ge", "Ge", "Ge", "Ge", "Ge", "Ge", "Ge", "Ge", "Ge", "Ge", "Ge", "Ge", "Ge", "Ge", "Ge", "Ge", "Ge", "Ge", "Ge", "Ge", "Ge", "Ge", "Ge", "Ge", "Ge", "Ge", "Ge", "Ge", "Ge", "Ge", "Ge", "Ge", "Ge", "Ge", "Ge", "Ge", "Ge", "Ge", "Ge", "Ge", "Ge", "Ge", "Ge", "Ge", "Ge", "Ge", "Ge", "Ge", "Ge", "Ge", "V", "Ge", "Ge", "Ge", "Pt", "Pt", "Pt", "Pt", "V", "V", "V", "V", "V", "V", "V", "V", "V", "V", "V", "V", "Pt", "Pt", "Pt", "Pt", "V", "V", "V", "V", "V", "V", "V", "V", "V", "V", "V", "V", "Pt", "Pt", "Pt", "Pt", "V", "V", "V", "V", "V", "V", "V", "V", "V", "V", "V", "V", "Pt", "Pt", "Pt", "Pt"], "cartesian_positions_angstrom": [[-1.252, 4.516, -15.655], [-5.272, 7.339, -15.663], [1.759, 4.479, -15.641], [-2.231, 7.379, -15.514], [-5.8, 4.46, -14.657], [-1.737, 1.648, -14.78], [-3.787, 3.071, -14.699], [-7.84, 5.892, -14.743], [-4.259, 8.676, -13.943], [0.702, 3.024, -13.958], [-3.18, 6.054, -13.938], [-0.293, 5.914, -13.964], [-5.799, 6.606, -13.26], [-1.774, 3.85, -13.239], [2.163, 5.199, -13.17], [-1.693, 8.004, -12.84], [-3.285, 10.326, -12.331], [1.022, 7.465, -12.425], [-4.292, 4.489, -12.304], [-0.225, 1.66, -12.263], [-5.687, 8.645, -11.771], [0.095, 4.242, -11.686], [-2.002, 7.134, -10.434], [-3.911, 11.331, -10.087], [-3.968, 5.622, -10.08], [1.992, 7.087, -10.065], [-5.93, 7.133, -9.858], [-0.045, 5.722, -9.804], [-2.009, 8.415, -8.187], [-4.044, 4.23, -8.041], [-2.027, 2.828, -8.03], [-3.96, 9.923, -8.024], [-6.011, 8.582, -7.932], [-0.034, 4.223, -7.928], [-2.007, 7.095, -6.02], [-6.02, 7.095, -6.02], [2.007, 7.095, -6.02], [-4.013, 5.676, -6.02], [-8.027, 5.676, -6.02], [0.0, 5.676, -6.02], [-4.013, 4.257, -4.013], [-4.013, 9.932, -4.013], [0.0, 4.257, -4.013], [-2.007, 8.514, -4.013], [-6.02, 8.514, -4.013], [-2.007, 2.838, -4.013], [-2.007, 7.095, -2.007], [-6.02, 7.095, -2.007], [2.007, 7.095, -2.007], [-4.013, 5.676, -2.007], [-8.027, 5.676, -2.007], [0.0, 5.676, -2.007], [-4.013, 4.257, 0.0], [-4.013, 9.932, 0.0], [0.0, 4.257, 0.0], [-2.007, 8.514, 0.0], [-6.02, 8.514, 0.0], [-2.007, 2.838, 0.0], [-2.007, 7.095, 2.007], [-6.02, 7.095, 2.007], [2.007, 7.095, 2.007], [-4.013, 5.676, 2.007], [-8.027, 5.676, 2.007], [0.0, 5.676, 2.007], [-4.013, 4.257, 4.013], [-4.013, 9.932, 4.013], [0.0, 4.257, 4.013], [-2.007, 8.514, 4.013], [-6.02, 8.514, 4.013], [-2.007, 2.838, 4.013], [-2.007, 7.095, 6.02], [-6.02, 7.095, 6.02], [2.007, 7.095, 6.02], [-4.013, 5.676, 6.02], [-8.027, 5.676, 6.02], [0.0, 5.676, 6.02], [-0.039, 4.224, 7.929], [2.012, 2.908, 7.93], [-3.965, 9.925, 8.025], [-4.049, 4.23, 8.041], [-2.031, 2.827, 8.032], [-2.015, 8.416, 8.186], [-0.055, 5.723, 9.806], [-5.935, 7.135, 9.855], [-3.975, 5.624, 10.079], [-3.916, 11.338, 10.085], [1.982, 7.089, 10.07], [-2.012, 7.136, 10.434], [0.074, 4.245, 11.69], [-5.711, 8.646, 11.773], [-0.257, 1.665, 12.277], [-4.316, 4.499, 12.306], [-3.31, 10.335, 12.332], [0.996, 7.471, 12.43], [-1.712, 8.012, 12.841], [2.139, 5.203, 13.174], [-1.8, 3.857, 13.242], [-5.827, 6.614, 13.265], [-0.318, 5.92, 13.969], [-3.207, 6.063, 13.942], [-4.282, 8.683, 13.944], [0.678, 3.031, 13.964], [-7.868, 5.9, 14.749], [-5.829, 4.467, 14.66], [-1.765, 1.656, 14.784], [-3.812, 3.081, 14.703], [-2.26, 7.389, 15.513], [1.727, 4.491, 15.647], [-5.304, 7.346, 15.669], [-1.277, 4.524, 15.657], [-3.794, 5.234, 16.38], [0.21, 2.369, 16.44], [-3.788, 9.459, 16.41], [0.206, 6.639, 16.416], [-6.322, 5.89, 17.215], [-2.327, 3.07, 17.221], [-1.269, 8.798, 17.193], [2.726, 5.924, 17.229], [-3.794, 7.353, 18.052], [0.207, 4.508, 18.076], [-1.8, 5.938, 18.051], [-5.798, 8.758, 18.079], [-3.304, 10.176, 18.913], [0.709, 7.344, 18.907], [-4.298, 4.517, 18.914], [-0.296, 1.668, 18.922], [-1.802, 8.06, 19.716], [2.223, 5.22, 19.736], [-5.805, 6.633, 19.72], [-1.802, 3.809, 19.714], [-4.302, 8.776, 20.527], [-0.293, 5.924, 20.523], [-3.308, 5.923, 20.524], [0.711, 3.088, 20.543], [-5.809, 4.518, 21.386], [-1.794, 1.67, 21.37], [-3.816, 3.099, 21.369], [-7.801, 5.932, 21.391], [-5.285, 7.381, 22.249], [-1.288, 4.507, 22.214], [-2.327, 7.334, 22.218], [1.698, 4.47, 22.235], [-3.809, 5.224, 23.027], [0.221, 2.367, 23.033], [-3.8, 9.493, 23.06], [0.203, 6.632, 23.006]]}}, {"contact_face": "(110)", "contact_strains_percent": [-3.1, -3.1], "area_angstrom2": 91.1, "formula": "Ge106Pt30V72", "electron_barrier_eV": 0.49, "hole_barrier_eV": 0.17, "interface_energy_J_per_m2": 0.92, "k_mesh": [4, 2, 1], "largest_force_eV_per_angstrom": 0.043, "relaxation_settled": true, "thickest_mixed_layer_angstrom": 0.0, "contact_atoms": 102, "contact_atoms_over_3.6_angstrom_from_the_semiconductors": 66, "structure_from_the_learned_potential": {"lattice_angstrom": [[8.027, 0.0, 0.0], [0.0, 11.351, 0.0], [-0.891, 1.882, 41.171]], "species": ["V", "V", "V", "V", "V", "V", "V", "V", "V", "V", "V", "V", "V", "V", "V", "V", "V", "V", "Pt", "Pt", "Pt", "Pt", "Pt", "Pt", "Ge", "Ge", "Ge", "Ge", "Ge", "Ge", "Ge", "Ge", "Ge", "Ge", "Ge", "Ge", "Ge", "Ge", "Ge", "Ge", "Ge", "Ge", "Ge", "Ge", "Ge", "Ge", "Ge", "Ge", "Ge", "Ge", "Ge", "Ge", "Ge", "Ge", "Ge", "Ge", "Ge", "Ge", "Ge", "Ge", "Ge", "Ge", "Ge", "Ge", "Ge", "Ge", "Ge", "Ge", "Ge", "Ge", "Ge", "Ge", "Ge", "Ge", "Ge", "Ge", "Ge", "Ge", "Ge", "Ge", "Ge", "Ge", "Ge", "Ge", "Ge", "Ge", "Ge", "Ge", "Ge", "Ge", "Ge", "Ge", "Ge", "Ge", "Ge", "Ge", "Ge", "Ge", "Ge", "Ge", "Ge", "Ge", "Ge", "Ge", "Ge", "Ge", "Ge", "Ge", "Ge", "Ge", "Ge", "Ge", "Ge", "Ge", "Ge", "Ge", "Ge", "Ge", "Ge", "Ge", "Ge", "Ge", "Ge", "Ge", "Ge", "Ge", "Ge", "Ge", "Ge", "Ge", "Pt", "Pt", "Pt", "Pt", "Pt", "Pt", "V", "V", "V", "V", "V", "V", "V", "V", "V", "V", "V", "V", "V", "V", "V", "V", "V", "V", "Pt", "Pt", "Pt", "Pt", "Pt", "Pt", "V", "V", "V", "V", "V", "V", "V", "V", "V", "V", "V", "V", "V", "V", "V", "V", "V", "V", "Pt", "Pt", "Pt", "Pt", "Pt", "Pt", "V", "V", "V", "V", "V", "V", "V", "V", "V", "V", "V", "V", "V", "V", "V", "V", "V", "V", "Pt", "Pt", "Pt", "Pt", "Pt", "Pt"], "cartesian_positions_angstrom": [[5.466, 6.859, -16.255], [0.065, 5.889, -16.232], [2.806, 2.149, -16.174], [5.464, 9.712, -16.172], [2.786, 10.646, -16.151], [0.138, 3.103, -16.136], [2.766, 6.402, -15.406], [4.125, 4.512, -15.388], [5.525, 2.617, -15.349], [1.437, 8.278, -15.357], [6.83, 0.721, -15.307], [0.108, 10.158, -15.306], [6.75, 7.821, -14.626], [4.087, 8.8, -14.595], [1.552, 1.115, -14.516], [4.126, 0.316, -14.499], [1.536, 4.082, -14.502], [6.668, 4.89, -14.472], [0.703, 6.347, -13.697], [4.722, 6.482, -13.68], [3.546, 2.71, -13.561], [7.594, 2.494, -13.553], [6.135, 10.267, -13.553], [2.129, 10.07, -13.503], [0.165, 8.678, -12.735], [2.639, 7.504, -12.695], [5.532, 1.486, -12.647], [0.156, 0.081, -12.624], [4.8, 4.471, -12.323], [7.846, 4.604, -12.122], [5.625, 8.196, -12.074], [1.662, 2.741, -12.037], [4.064, 10.292, -12.041], [2.187, 7.029, -10.205], [5.924, 1.447, -10.102], [7.948, 0.073, -10.099], [4.12, 5.483, -10.075], [0.061, 5.758, -10.0], [1.901, 1.479, -9.932], [6.001, 7.064, -9.911], [3.929, 0.078, -9.878], [2.027, 8.444, -8.12], [0.027, 9.925, -8.105], [6.021, 2.844, -8.053], [8.019, 4.287, -8.029], [4.025, 4.235, -7.994], [6.02, 8.554, -7.997], [3.979, 9.909, -7.988], [1.992, 2.885, -7.968], [6.02, 7.095, -6.02], [6.02, 1.419, -6.02], [2.007, 7.095, -6.02], [2.007, 1.419, -6.02], [0.0, 0.0, -6.02], [0.0, 5.676, -6.02], [4.013, 0.0, -6.02], [4.013, 5.676, -6.02], [0.0, 9.932, -4.013], [0.0, 4.257, -4.013], [4.013, 9.932, -4.013], [4.013, 4.257, -4.013], [2.007, 2.838, -4.013], [2.007, 8.514, -4.013], [6.02, 2.838, -4.013], [6.02, 8.514, -4.013], [2.007, 1.419, -2.007], [2.007, 7.095, -2.007], [6.02, 1.419, -2.007], [6.02, 7.095, -2.007], [4.013, 5.676, -2.007], [4.013, 0.0, -2.007], [0.0, 5.676, -2.007], [0.0, 0.0, -2.007], [4.013, 4.257, 0.0], [4.013, 9.932, 0.0], [0.0, 4.257, 0.0], [0.0, 9.932, 0.0], [6.02, 8.514, 0.0], [6.02, 2.838, 0.0], [2.007, 8.514, 0.0], [2.007, 2.838, 0.0], [6.02, 7.095, 2.007], [6.02, 1.419, 2.007], [2.007, 7.095, 2.007], [2.007, 1.419, 2.007], [0.0, 0.0, 2.007], [0.0, 5.676, 2.007], [4.013, 0.0, 2.007], [4.013, 5.676, 2.007], [0.0, 9.932, 4.013], [0.0, 4.257, 4.013], [4.013, 9.932, 4.013], [4.013, 4.257, 4.013], [2.007, 2.838, 4.013], [2.007, 8.514, 4.013], [6.02, 2.838, 4.013], [6.02, 8.514, 4.013], [2.007, 1.419, 6.02], [2.007, 7.095, 6.02], [6.02, 1.419, 6.02], [6.02, 7.095, 6.02], [4.013, 5.676, 6.02], [4.013, 0.0, 6.02], [0.0, 5.676, 6.02], [0.0, 0.0, 6.02], [4.028, 4.206, 7.967], [8.025, 9.891, 7.996], [2.041, 8.539, 7.988], [1.995, 2.856, 7.998], [6.028, 2.806, 8.029], [8.026, 4.248, 8.052], [5.992, 8.521, 8.104], [3.992, 10.002, 8.12], [2.104, 7.016, 9.876], [8.04, 0.027, 9.911], [4.128, 5.61, 9.93], [5.954, 1.336, 10.002], [1.891, 1.609, 10.079], [6.105, 7.018, 10.093], [0.106, 5.652, 10.095], [3.828, 0.067, 10.207], [4.357, 4.359, 12.042], [1.967, 8.14, 12.045], [0.406, 10.252, 12.074], [6.198, 2.496, 12.123], [1.196, 2.622, 12.324], [5.876, 7.016, 12.619], [0.5, 5.608, 12.641], [3.394, 10.942, 12.697], [5.866, 9.768, 12.724], [3.904, 8.378, 13.5], [7.919, 8.192, 13.548], [6.46, 4.613, 13.547], [2.473, 4.381, 13.561], [1.31, 0.614, 13.684], [5.335, 0.748, 13.692], [7.391, 2.212, 14.467], [4.496, 3.014, 14.496], [1.9, 6.782, 14.5], [4.47, 5.979, 14.508], [1.949, 9.646, 14.588], [7.306, 10.628, 14.628], [5.923, 8.29, 15.302], [7.23, 6.379, 15.305], [4.598, 10.17, 15.355], [0.5, 4.483, 15.35], [1.91, 2.582, 15.393], [3.268, 0.698, 15.402], [5.894, 3.995, 16.133], [0.567, 8.738, 16.166], [3.245, 7.806, 16.153], [3.222, 4.948, 16.168], [5.965, 1.211, 16.227], [0.568, 0.239, 16.258], [2.578, 10.165, 17.125], [5.238, 6.377, 17.067], [7.935, 2.615, 17.129], [6.582, 10.157, 17.132], [1.223, 6.371, 17.078], [3.914, 2.596, 17.12], [4.6, 0.242, 18.001], [7.258, 7.8, 17.969], [1.92, 4.034, 17.992], [4.568, 8.726, 17.98], [7.227, 4.964, 17.978], [1.897, 1.174, 18.018], [1.895, 8.261, 18.824], [4.581, 4.497, 18.828], [7.255, 0.706, 18.858], [3.233, 6.378, 18.82], [5.917, 2.605, 18.843], [0.567, 10.159, 18.851], [3.24, 10.638, 19.702], [5.897, 6.844, 19.681], [0.557, 3.068, 19.708], [5.918, 9.693, 19.708], [0.568, 5.911, 19.688], [3.26, 2.139, 19.715], [7.915, 8.266, 20.573], [2.571, 4.49, 20.584], [5.252, 0.713, 20.596], [3.898, 8.27, 20.572], [6.584, 4.491, 20.585], [1.244, 0.711, 20.598], [1.9, 9.694, 21.462], [4.583, 5.913, 21.457], [7.269, 2.136, 21.482], [1.884, 6.842, 21.46], [4.575, 3.07, 21.487], [7.251, 10.639, 21.467], [7.247, 6.373, 22.326], [1.906, 2.6, 22.347], [4.571, 10.17, 22.318], [0.558, 4.482, 22.339], [3.244, 0.718, 22.344], [5.91, 8.272, 22.311], [0.54, 8.738, 23.165], [3.22, 4.946, 23.175], [5.908, 1.181, 23.197], [3.246, 7.807, 23.155], [5.941, 4.018, 23.194], [0.574, 0.254, 23.192], [5.231, 6.364, 24.042], [7.928, 2.602, 24.096], [2.563, 10.168, 24.042], [1.228, 6.386, 24.051], [3.917, 2.61, 24.094], [6.586, 10.175, 24.039]]}, "structure_relaxed_in_r2scan": {"lattice_angstrom": [[8.027, 0.0, 0.0], [0.0, 11.351, 0.0], [-0.891, 1.871, 41.097]], "species": ["V", "V", "V", "V", "V", "V", "V", "V", "V", "V", "V", "V", "V", "V", "V", "V", "V", "V", "Pt", "Pt", "Pt", "Pt", "Pt", "Pt", "Ge", "Ge", "Ge", "Ge", "Ge", "Ge", "Ge", "Ge", "Ge", "Ge", "Ge", "Ge", "Ge", "Ge", "Ge", "Ge", "Ge", "Ge", "Ge", "Ge", "Ge", "Ge", "Ge", "Ge", "Ge", "Ge", "Ge", "Ge", "Ge", "Ge", "Ge", "Ge", "Ge", "Ge", "Ge", "Ge", "Ge", "Ge", "Ge", "Ge", "Ge", "Ge", "Ge", "Ge", "Ge", "Ge", "Ge", "Ge", "Ge", "Ge", "Ge", "Ge", "Ge", "Ge", "Ge", "Ge", "Ge", "Ge", "Ge", "Ge", "Ge", "Ge", "Ge", "Ge", "Ge", "Ge", "Ge", "Ge", "Ge", "Ge", "Ge", "Ge", "Ge", "Ge", "Ge", "Ge", "Ge", "Ge", "Ge", "Ge", "Ge", "Ge", "Ge", "Ge", "Ge", "Ge", "Ge", "Ge", "Ge", "Ge", "Ge", "Ge", "Ge", "Ge", "Ge", "Ge", "Ge", "Ge", "Ge", "Ge", "Ge", "Ge", "Ge", "Ge", "Ge", "Ge", "Pt", "Pt", "Pt", "Pt", "Pt", "Pt", "V", "V", "V", "V", "V", "V", "V", "V", "V", "V", "V", "V", "V", "V", "V", "V", "V", "V", "Pt", "Pt", "Pt", "Pt", "Pt", "Pt", "V", "V", "V", "V", "V", "V", "V", "V", "V", "V", "V", "V", "V", "V", "V", "V", "V", "V", "Pt", "Pt", "Pt", "Pt", "Pt", "Pt", "V", "V", "V", "V", "V", "V", "V", "V", "V", "V", "V", "V", "V", "V", "V", "V", "V", "V", "Pt", "Pt", "Pt", "Pt", "Pt", "Pt"], "cartesian_positions_angstrom": [[5.476, 6.851, -16.261], [0.084, 5.904, -16.23], [2.804, 2.163, -16.164], [5.486, 9.719, -16.161], [2.787, 10.637, -16.146], [0.114, 3.11, -16.116], [2.781, 6.41, -15.344], [4.119, 4.513, -15.327], [5.543, 2.628, -15.291], [1.454, 8.287, -15.306], [6.818, 0.713, -15.254], [0.099, 10.157, -15.257], [6.763, 7.844, -14.608], [4.085, 8.788, -14.593], [1.509, 1.128, -14.527], [4.128, 0.304, -14.505], [1.562, 4.091, -14.454], [6.708, 4.863, -14.48], [0.677, 6.35, -13.717], [4.797, 6.482, -13.702], [3.529, 2.629, -13.579], [7.606, 2.497, -13.516], [6.1, 10.264, -13.509], [2.144, 10.14, -13.521], [0.177, 8.695, -12.696], [2.66, 7.527, -12.701], [5.526, 1.484, -12.603], [0.173, 0.068, -12.568], [4.759, 4.444, -12.365], [7.876, 4.601, -12.112], [5.633, 8.186, -12.052], [1.697, 2.819, -11.996], [4.045, 10.22, -11.992], [2.18, 7.006, -10.215], [5.91, 1.427, -10.07], [7.951, 0.086, -10.052], [4.126, 5.467, -10.1], [0.054, 5.739, -9.979], [1.91, 1.493, -9.925], [6.005, 7.053, -9.903], [3.914, 0.057, -9.866], [2.018, 8.429, -8.121], [0.026, 9.912, -8.091], [6.017, 2.849, -8.045], [8.019, 4.276, -8.016], [4.028, 4.245, -7.998], [6.012, 8.551, -7.997], [3.964, 9.894, -7.977], [2.002, 2.894, -7.959], [6.02, 7.095, -6.02], [6.02, 1.419, -6.02], [2.007, 7.095, -6.02], [2.007, 1.419, -6.02], [0.0, 0.0, -6.02], [0.0, 5.676, -6.02], [4.013, 0.0, -6.02], [4.013, 5.676, -6.02], [0.0, 9.932, -4.013], [0.0, 4.257, -4.013], [4.013, 9.932, -4.013], [4.013, 4.257, -4.013], [2.007, 2.838, -4.013], [2.007, 8.514, -4.013], [6.02, 2.838, -4.013], [6.02, 8.514, -4.013], [2.007, 1.419, -2.007], [2.007, 7.095, -2.007], [6.02, 1.419, -2.007], [6.02, 7.095, -2.007], [4.013, 5.676, -2.007], [4.013, 0.0, -2.007], [0.0, 5.676, -2.007], [0.0, 0.0, -2.007], [4.013, 4.257, 0.0], [4.013, 9.932, 0.0], [0.0, 4.257, 0.0], [0.0, 9.932, 0.0], [6.02, 8.514, 0.0], [6.02, 2.838, 0.0], [2.007, 8.514, 0.0], [2.007, 2.838, 0.0], [6.02, 7.095, 2.007], [6.02, 1.419, 2.007], [2.007, 7.095, 2.007], [2.007, 1.419, 2.007], [0.0, 0.0, 2.007], [0.0, 5.676, 2.007], [4.013, 0.0, 2.007], [4.013, 5.676, 2.007], [0.0, 9.932, 4.013], [0.0, 4.257, 4.013], [4.013, 9.932, 4.013], [4.013, 4.257, 4.013], [2.007, 2.838, 4.013], [2.007, 8.514, 4.013], [6.02, 2.838, 4.013], [6.02, 8.514, 4.013], [2.007, 1.419, 6.02], [2.007, 7.095, 6.02], [6.02, 1.419, 6.02], [6.02, 7.095, 6.02], [4.013, 5.676, 6.02], [4.013, 0.0, 6.02], [0.0, 5.676, 6.02], [0.0, 0.0, 6.02], [4.02, 4.203, 7.964], [8.036, 9.896, 8.001], [2.058, 8.55, 7.981], [1.994, 2.848, 8.001], [6.03, 2.818, 8.02], [8.032, 4.247, 8.049], [5.996, 8.532, 8.096], [4.004, 10.018, 8.125], [2.111, 7.04, 9.876], [8.045, 0.04, 9.914], [4.114, 5.6, 9.934], [5.971, 1.358, 9.989], [1.898, 1.628, 10.106], [6.1, 7.009, 10.061], [0.116, 5.667, 10.08], [3.845, 0.089, 10.224], [4.331, 4.278, 12.01], [1.984, 8.228, 12.007], [0.394, 10.264, 12.069], [6.177, 2.496, 12.126], [1.271, 2.65, 12.377], [5.855, 7.028, 12.582], [0.502, 5.612, 12.616], [3.369, 10.921, 12.716], [5.852, 9.752, 12.718], [3.884, 8.307, 13.539], [7.956, 8.184, 13.524], [6.45, 4.6, 13.534], [2.499, 4.468, 13.594], [1.232, 0.616, 13.72], [5.353, 0.747, 13.734], [7.347, 2.235, 14.497], [4.466, 3.006, 14.474], [1.899, 6.792, 14.525], [4.519, 5.969, 14.544], [1.945, 9.661, 14.61], [7.293, 10.604, 14.628], [5.931, 8.292, 15.276], [7.238, 6.384, 15.272], [4.575, 10.162, 15.326], [0.486, 4.471, 15.309], [1.91, 2.584, 15.346], [3.249, 0.688, 15.362], [5.916, 3.988, 16.136], [0.543, 8.73, 16.178], [3.242, 7.813, 16.166], [3.225, 4.935, 16.181], [5.946, 1.194, 16.248], [0.554, 0.247, 16.281], [2.565, 10.157, 17.119], [5.242, 6.366, 17.056], [7.933, 2.607, 17.112], [6.569, 10.159, 17.126], [1.222, 6.374, 17.055], [3.919, 2.592, 17.084], [4.575, 0.228, 17.968], [7.241, 7.789, 17.944], [1.911, 4.021, 17.943], [4.577, 8.724, 17.948], [7.24, 4.962, 17.943], [1.908, 1.181, 17.969], [1.899, 8.257, 18.812], [4.575, 4.491, 18.81], [7.253, 0.704, 18.838], [3.236, 6.372, 18.798], [5.915, 2.602, 18.819], [0.559, 10.15, 18.826], [3.238, 10.629, 19.687], [5.903, 6.838, 19.666], [0.559, 3.062, 19.691], [5.915, 9.693, 19.696], [0.565, 5.902, 19.657], [3.254, 2.138, 19.685], [7.92, 8.258, 20.552], [2.57, 4.485, 20.559], [5.246, 0.711, 20.566], [3.898, 8.262, 20.556], [6.583, 4.485, 20.559], [1.241, 0.708, 20.562], [1.901, 9.692, 21.43], [4.58, 5.908, 21.426], [7.262, 2.131, 21.45], [1.885, 6.832, 21.433], [4.574, 3.067, 21.462], [7.251, 10.628, 21.423], [7.25, 6.367, 22.298], [1.903, 2.598, 22.319], [4.579, 10.171, 22.291], [0.564, 4.479, 22.307], [3.24, 0.713, 22.306], [5.912, 8.265, 22.279], [0.564, 8.741, 23.149], [3.228, 4.948, 23.174], [5.924, 1.18, 23.172], [3.23, 7.789, 23.15], [5.925, 4.007, 23.175], [0.562, 0.245, 23.17], [5.233, 6.362, 24.004], [7.923, 2.603, 24.059], [2.574, 10.164, 23.997], [1.219, 6.377, 24.034], [3.917, 2.595, 24.063], [6.596, 10.162, 23.992]]}}], "notes_on_the_results": {"notes": ["the chemical potentials given are in the middle of the range that the two crystals allow; the search could add or remove atoms at those, as if from a reservoir, and the interface energy includes what that gained; had the two crystals been their only source, with pure elements left over, the same cells would give about 1.3 J/m², or less if those elements reacted in turn"]}, "run_times": ["structure search with the learned potential PET-MAD, 2 runs (146 to 208 atoms): 598 to 1,006 s each on 16 vCPUs (AMD EPYC).", "r²SCAN relaxation in our DFT code (146 atoms): 216 s on 16 vCPUs (AMD EPYC).", "r²SCAN single point in our DFT code (146 atoms): 409 s on 60 vCPUs (AMD EPYC).", "r²SCAN relaxation in our DFT code (208 atoms): 327 s on 60 vCPUs (AMD EPYC).", "r²SCAN single point in our DFT code (208 atoms): 187 s on 60 vCPUs (AMD EPYC)."]}